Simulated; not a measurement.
{"formula": "Ti", "space_group": "P6_3/mmc", "property": "optical response and colour of a metal", "method": {"name": "r²SCAN", "program": "dft", "known_error": "In our tests on 21 metals, its reflectance near 633 nm missed the measured one by 4 percentage points in the median, but by 19 to 28 in copper, TiN and AuAl₂, and in an earlier test by 38 in VN."}, "notes": ["The spectrum is that of independent particles, without local fields or spin–orbit coupling. The free electrons' damping isn't calculated, but taken as 0.1 eV. The transitions between bands are smeared by 0.1 eV, and their lifetimes, which would smooth peaks and dips, are left out.", "A reflectance is a flat surface's at normal incidence, and the colour is that of its mirror reflection in daylight. They and ε are means over polarisations. The film is free-standing and has that mean ε, and the sunlight is AM1.5G. The sphere is far smaller than the wavelength, and a value for a range is a mean over photon energy.", "The lowest plasmon is taken as the first energy at which ε₁ rises through zero with an ε₂ under 2, or under 5 if that zero is sharp. The strongest peak of energy loss can lie far higher.", "The remaining notes are on the crystal's structure and ground state.", "A real form can lie above another if it is made at high pressure or temperature. DFT can also misrank two forms, as r²SCAN puts rutile above anatase, and hcp Co above bcc."], "caution": "The crystal's structure or ground state is in some doubt; see the notes after the results.", "values": {"unscreened_plasma_energy_of_free_electrons_eV": 3.93, "least_unscreened_plasma_energy_over_polarisations_eV": 3.87, "polarisation_of_plasmon_and_onset": "none, as they are those of the mean ε", "lowest_plasmon_eV": 6.45, "interband_onset_eV": null, "reflectance_percent": {"450 nm": 58, "550 nm": 60, "633 nm": 65, "650 nm": 64}, "permittivity_at_633_nm": {"ε1": -1.1, "ε2": 32}, "interband_ε2": {"0.5 eV": 31, "0.75 eV": 54, "1 eV": 36, "1.25 eV": 31, "1.5 eV": 31, "2 eV": 31, "3 eV": 15, "5 eV": 5.0}, "plasmonic_quality_−ε1/ε2_at_633_nm": 0.03, "colour_CIELAB": {"L*": 82, "a*": 2, "b*": 3, "C*": 4}, "sunlight_absorbed_by_an_opaque_piece_percent": 40, "daylight_through_a_10_nm_film_percent": 16, "width_of_hyperbolic_range_eV": 0.0, "absorption_of_a_small_sphere_in_water_um2_per_um3": {"400 to 700 nm": 12, "700 to 1350 nm": 3.7}, "mean_interband_ε2_from_800_to_2500_nm": 38}, "measured": ["Measured: plasma energy 2.52 eV (Drude fit by eye to infrared optical constants)."], "structure": {"cell": {"a": 2.936, "c": 4.638}, "sites": [["Ti", "2c", "1/3", "2/3", 0.25]], "relaxed_in": "r²SCAN", "starting_structure": "a measured one from the Crystallography Open Database"}, "ground_state": {"method": "r²SCAN", "program": "dft", "energy_above_hull_meV_per_atom": 22, "magnetic_order": "none"}, "notes_on_the_results": {"notes": ["The free electrons' plasma energy is 3.93 eV (3.9 across c and 4.0 along c). The mean ε₁ first rises through zero at 0.49 eV, but with an ε₂ of 43 that is too damped to count as a plasmon. The lowest zero that is sharp, or has little loss, is the plasmon at 6.45 eV. By axis, the lowest plasmons are: 6.44 eV (a zero at 0.55 eV is too damped) across c and 6.47 eV (a zero at 0.37 eV is too damped) along c.", "Up to 8 eV, the mean ε₂ of the transitions between bands has local peaks of 54 at 0.8 eV, 38 at 1.7 eV and 7.0 at 7.0 eV. It is already over 1 at 0.3 eV, the lowest energy that is looked at, so no onset is given. A clear window, in which it stays under 1 just above the plasmon, is looked for only where the plasmon lies under 5 eV.", "At 633 nm, by axis, ε is 8.0 + 37i across c and −19 + 22i along c. Depending on the polarisation, it reflects 60% across c and 74% along c, a contrast of 14 points.", "The absorption of a small sphere of it in water has no strong, clear peak between 0.5 and 5 eV, but rises to 59 μm² per μm³ by 5 eV. The sphere's plasmon needs ε₁ near −3.5 and a small ε₂.", "From 0.71 eV to 1.26 eV, ε₁ is negative for one polarisation and positive for another, and that is the widest of several such stretches. But to count as hyperbolic it has to be larger in size than ε₂ in both, and no such range is 0.05 eV wide. Within that stretch it comes nearest at 0.90 eV, where ε is 15 + 35i across c and −28 + 63i along c.", "The remaining notes are on the crystal's structure and ground state.", "The crystal lies 22 meV per atom above another structure of this formula, one from the Materials Project in space group P6/mmm."]}, "run_times": {"this_property": ["r²SCAN single point with independent-particle optics (2 atoms, 2,250 k-points, 22 empty bands): 38 s on 4 vCPUs (AMD EPYC)."]}}